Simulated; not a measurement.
{"formula": "InVBr3", "space_group": "Pnma", "property": "relaxed structure and formation energy", "method": {"name": "r²SCAN+U+rVV10 (U = 1 eV on V)", "program": "dft", "known_error": "On oxides and halides with a U in our tests, it missed measured formation enthalpies by 0.03 eV per atom and volumes by 2% on average. Its competing phases and elements may have used any of our builds. Put on one zero, their energies agreed within 0.13 meV per atom in nine of ten, but about one magnetic run in fifty ended in another state."}, "notes": ["A learned potential took the relaxation's first steps, and DFT finished it. No distortion of lower symmetry was looked for, except any that an order of spins or orbitals brings, so the crystal may be unstable against one.", "The hull is built from a list of measured and predicted phases of these elements, in the same method. Most of those were relaxed by a learned potential and then loosely by DFT, which in a few left the potential's cell as it was.", "The energies of the metals with a U, and of O₂, F₂ and Cl₂, each have a shift that is fitted to measured formation enthalpies.", "A label such as Br1 counts that element's sites, in the structure's order.", "The formation energy is relative to fcc In, V's fitted energy and solid Br₂.", "Our list of phases has no other structure of this formula, so none was compared.", "In our tests on five chlorides and bromides, the gap in r²SCAN with a U was up to 1.5 eV too narrow.", "r²SCAN+U+rVV10 can choose the wrong magnetic order, or give one to a crystal that really has none."], "structure": {"cell": {"a": 9.201, "b": 3.915, "c": 15.305}, "sites": [["In", "4c", 0.0411, 0.25, 0.1734], ["V", "4c", 0.3445, 0.25, 0.9464], ["Br", "4c", 0.2221, 0.25, 0.792], ["Br", "4c", 0.327, 0.25, 0.5], ["Br", "4c", 0.4744, 0.25, 0.1027]], "relaxed_in": "r²SCAN+U+rVV10 (U = 1 eV on V)", "before_relaxation": {"source": "a guess, made by putting other elements into another crystal's structure, and relaxing or resizing it with learned potentials", "space_group": "Pnma", "cell": {"a": 9.597, "b": 3.943, "c": 15.477}, "sites": [["In", "4c", 0.011, 0.25, 0.1705], ["V", "4c", 0.3465, 0.25, 0.9461], ["Br", "4c", 0.2321, 0.25, 0.7929], ["Br", "4c", 0.3184, 0.25, 0.4983], ["Br", "4c", 0.4777, 0.25, 0.0988]]}}, "values": {"formation_energy_eV_per_atom": -1.014, "energy_above_hull_meV_per_atom": 8, "band_gap_eV": 1.67, "gap_is_direct": false, "least_direct_gap_eV": 1.93, "density_g_per_cm3": 4.89, "volume_Å3_per_atom": 27.57, "magnetic_order": "antiferromagnetic", "kind_of_order_is_decided_in_this_method": true, "net_moment_μB_per_formula_unit": 0.0, "dimensions_of_bonding": 3, "is_polar": false, "nearest_neighbours_Å": {"V–Br": 2.62, "In–Br": 3.16}, "neighbours": {"In": "8 Br at 3.16 to 3.51 Å [1 more Br at 4.13 Å]", "V": "6 Br at 2.62 to 2.68 Å [VBr₆ octahedron, angles 85 to 95°]", "Br1": "1 V at 2.62 Å and 4 In (2 at 3.16 and 2 at 3.45 Å)", "Br2": "2 V at 2.64 Å (95° apart) and 3 In (1 at 3.31 and 2 at 3.51 Å)", "Br3": "3 V (1 at 2.67 and 2 at 2.68 Å) and 1 In at 3.48 Å"}, "shortest_distances_of_other_pairs_Å": {"V–V": 3.84, "In–In": 3.91}, "lowest_mixture_of_other_formulas": [{"formula": "VBr2", "space_group": "P-3m1", "share_of_atoms": 0.6, "formation_energy_eV_per_atom": -1.209, "structure_is_from": "the Materials Project"}, {"formula": "InBr", "space_group": "Cmcm", "share_of_atoms": 0.4, "formation_energy_eV_per_atom": -0.741, "structure_is_from": "the Materials Project"}], "energy_above_that_mixture_meV_per_atom": 8}, "notes_on_the_results": {"notes": ["Through its 8 Br, In shares faces with 2 In, edges with 4 In and 5 V, and corners with 4 In and 3 V. Through its 6 Br, V shares edges with 5 In and 4 V, and corners with 3 In.", "Occupations of the d shells' natural orbitals, out of 1 for each spin, with U = 1 eV on V: V, majority 0.99 × 3, 0.17, 0.16 and minority 0.13 × 2, 0.03 × 3.", "The band gap is indirect, from Γ to the zone-boundary point k = (0, 0.5, 0). The least direct gap lies at a point near k = (0, 0.48, 0). Here k is in the reciprocal axes of the conventional cell."]}, "run_times": {"relaxation_and_ground_state": ["The learned potential PET-OMat, first guess at the structure, which DFT may not use (20 atoms): 6 s on 4 vCPUs (AMD EPYC).", "r²SCAN+U+rVV10 single point, 5 runs (20 atoms): from 19 s (20 k-points, light settings) to 39 s (16 k-points, spin-polarised) on 4 vCPUs (Intel Xeon), summing to 2.6 min.", "r²SCAN+U+rVV10 single point, 8 runs (spin-polarised, light settings): from 8 s (20 atoms, 24 k-points) to 25 s (40 atoms, 12 k-points) on 16 vCPUs (Intel Xeon), summing to 2.1 min.", "r²SCAN+U+rVV10 relaxation, 5 runs (20 atoms, spin-polarised): from 26 s (72 k-points, 2 steps) to 69 s (72 k-points, 5 steps) on 16 vCPUs (Intel Xeon), summing to 3.9 min.", "r²SCAN+U+rVV10 single point with band energies, 5 runs (20 atoms, 72 k-points, spin-polarised): from 22 s (bands at 9 k-points) to 65 s (bands at 42 k-points) on 16 vCPUs (Intel Xeon), summing to 3.4 min.", "Together these used 2.7 vCPU-hours."]}}